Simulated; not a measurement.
{"formula": "Nb3Ru5B2", "space_group": "P4/mbm", "property": "relaxed structure and formation energy", "method": {"name": "r²SCAN", "program": "dft", "known_error": "On alloys and other crystals with few anions or none in our tests, it missed measured formation enthalpies by 0.05 eV per atom and volumes by 1.5% on average. Its competing phases and elements may have used one too. Put on one zero, their energies agreed within 0.13 meV per atom in nine of ten, but about one magnetic run in fifty ended in another state."}, "notes": ["A learned potential took the relaxation's first steps, and DFT finished it. No distortion of lower symmetry was looked for, except any that an order of spins or orbitals brings, so the crystal may be unstable against one.", "The hull is built from a list of measured and predicted phases of these elements, in the same method. Most of those were relaxed by a learned potential and then loosely by DFT, which in a few left the potential's cell as it was.", "In our tests the cohesive energies of 22 transition metals missed by 0.4 eV per atom on average, and a compound carries its elements' errors in proportion.", "The states at the Fermi level are averaged over about 0.1 eV.", "A label such as Nb1 counts that element's sites, in the structure's order.", "The formation energy is relative to bcc Nb, hcp Ru and α-rhombohedral B.", "Our list of phases has no other structure of this formula, so none was compared."], "values": {"formation_energy_eV_per_atom": -0.517, "energy_above_hull_meV_per_atom": 0, "cohesive_energy_eV_per_atom": 6.83, "band_gap_eV": 0.0, "states_at_fermi_level_per_eV_per_atom": 0.2, "unenhanced_sommerfeld_coefficient_mJ_per_K2_per_mol_of_atoms": 0.47, "density_g_per_cm3": 10.08, "volume_Å3_per_atom": 13.27, "magnetic_order": "none", "dimensions_of_bonding": 3, "is_polar": false, "nearest_neighbours_Å": {"Ru–B": 2.18, "Nb–Ru": 2.63, "Nb–B": 2.69}, "neighbours": {"Nb1": "8 Ru at 2.63 Å and 6 Nb (2 at 3.00 and 4 at 3.47 Å)", "Nb2": "3 B (1 at 2.69 and 2 at 2.85 Å), 10 Ru (2 at 2.78, 4 at 2.84 and 4 at 2.94 Å) and 4 Nb (2 at 3.00 and 2 at 3.47 Å)", "Ru1": "4 B at 2.20 Å, 6 Ru (4 at 2.73 and 2 at 3.00 Å) and 4 Nb at 2.78 Å", "Ru2": "2 B at 2.18 Å (87° apart), 6 Nb (2 at 2.63, 2 at 2.84 and 2 at 2.94 Å) and 6 Ru at 2.73 to 3.06 Å", "B": "6 Ru (4 at 2.18 and 2 at 2.20 Å) and 3 Nb (1 at 2.69 and 2 at 2.85 Å)"}, "lowest_mixture_of_other_formulas": [{"formula": "NbRuB", "space_group": "Pmma", "share_of_atoms": 0.48, "formation_energy_eV_per_atom": -0.627, "structure_is_from": "the Materials Project"}, {"formula": "Nb2Ru6B", "space_group": "Fm-3m", "share_of_atoms": 0.36, "formation_energy_eV_per_atom": -0.324, "structure_is_from": "OQMD"}, {"formula": "Nb3Ru5", "space_group": "Pbam", "share_of_atoms": 0.16, "formation_energy_eV_per_atom": -0.292, "structure_is_from": "our own calculations"}], "energy_above_that_mixture_meV_per_atom": -52}, "structure": {"cell": {"a": 9.407, "c": 2.999}, "sites": [["Nb", "2a", 0, 0, 0], ["Nb", "4g", 0.1762, 0.6762, 0], ["Ru", "2c", 0, 0.5, 0.5], ["Ru", "8j", 0.0713, 0.2184, 0.5], ["B", "4g", 0.3786, 0.8786, 0]], "relaxed_in": "r²SCAN", "before_relaxation": {"source": "a calculated one from the Materials Project", "space_group": "P4/mbm", "cell": {"a": 9.443, "c": 3.005}, "sites": [["Nb", "2a", 0, 0, 0], ["Nb", "4g", 0.1764, 0.6764, 0], ["Ru", "2c", 0, 0.5, 0.5], ["Ru", "8j", 0.0711, 0.2191, 0.5], ["B", "4g", 0.3789, 0.8789, 0]]}}, "notes_on_the_results": {"notes": ["The relaxed crystal is itself among the listed phases, one from the Materials Project, and the Materials Project or the COD lists a sample in its space group.", "No lower state came from starting with parallel spins.", "Its electrons could fill whole bands, but these overlap the next by at least 1.55 eV."]}, "run_times": {"relaxation_and_ground_state": ["r²SCAN single point, 4 runs (20 atoms): from 13 s (126 k-points, light settings) to 26 s (126 k-points, spin-polarised, light settings) on 4 vCPUs (AMD EPYC), summing to 75 s.", "r²SCAN single point (20 atoms, 324 k-points): 9 s on 16 vCPUs (AMD EPYC).", "r²SCAN relaxation (20 atoms, 144 k-points, 6 steps): 12 s on 16 vCPUs (AMD EPYC).", "r²SCAN single point with band energies (20 atoms, 162 k-points, bands at 114 k-points): 15 s on 16 vCPUs (AMD EPYC).", "Together these used 15 vCPU-minutes."]}}